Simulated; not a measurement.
{"molecule": "SiF2Cl2", "what": "The cross section and rate for the ionisation of dichlorodifluorosilane by electrons, with its polarisability, in the gas", "formula": "Cl2F2Si", "about": "Each species is calculated as one molecule in vacuum, in its lowest form found. Molecules are chosen to fill series, and some have never been made.", "series": ["The ions of MF2Cl2, in the gas", "The ions of SiCl2X2, in the gas", "The ions of SiF2X2, in the gas", "The ions of SiFₙCl2, in the gas", "The ions of SiF₄₋ₙClₙ, in the gas", "The ions of SiF2Clₙ, in the gas"], "method": {"structure": "The lowest form found of the neutral, a singlet, from starts that the learned potential OrbMol-v2 proposed. It was relaxed in ωB97X-D3(BJ), in PySCF.", "cross_section": "The binary-encounter-Bethe (BEB) model of Kim and Rudd (Phys. Rev. A 50, 3954), a formula with no fitted constant, on the binding and kinetic energies of Hartree–Fock orbitals from PySCF 2.15.1. Those are in def2-TZVP. The level with the largest share (94%) of the orbital that ωB97X-D3(BJ)'s ion lacks is moved to ωB97M-V's vertical ionisation energy, as is any that lies above that, and the others keep Hartree–Fock's energies, which are often too deep. The rates depend strongly on those levels, so they're rougher than the peak. It's the total over all the ions that a collision gives, but leaves out excitation followed by autoionisation. Orbitals of like energies are listed together. Atoms beyond Ne have that basis uncontracted, and SBKJC core potentials, after Huo and Kim (Chem. Phys. Lett. 319, 576). Ionisation from those cores is left out.", "on_G₀W₀'s_levels": "The same sum, on ωB97X-D3(BJ)'s orbitals in that basis, with their binding energies from PySCF's G₀W₀ (density-fitted, by analytic continuation), and with no level moved. Each estimates a band of the photoelectron spectrum, without spin–orbit coupling, though beyond about 20 eV a real band often breaks up into satellites. Levels that DFT puts deeper than 40 eV only keep DFT's energies, and are marked so. A level's make-up is Löwdin's, in the free atoms' orbitals.", "dipole_and_polarisability": "ωB97M-V without its VV10 term, in PySCF, with all electrons in x2c-TZVPPall and diffuse functions. The polarisability is the electronic part alone, from the dipole in small static fields."}, "checks_against_measurements": ["On 13 measured peak cross sections of main-group molecules (etchants, CO2 and halides of Si, Ga, Ge and Sn), BEB on Hartree–Fock's levels is off by a mean of 1.54 Å² (20.6%), and it misses the limits that were set beforehand (20% in values, 50% in their differences, and 85% of those with the right sign). Its mean signed error is -9.8%, and its largest is 3.71 Å². Its differences between related molecules are 38% off, and 10 of the 11 that are clearly not zero have the right sign. On those 13, BEB on G₀W₀'s levels is off by 22.7%, and misses the limits too. On 7 more (alcohols, oxides of nitrogen and C2H2), which are too few to judge, the two are off by 12.5% and 20.6%, or 16.1% and 19.5% with a rough value for SiMe4.", "The rates, and the cross sections away from the peak, aren't checked.", "On 240 measured photoelectron bands up to 20 eV, of 50 small closed-shell molecules with no metal (matched in order), G₀W₀ is off by a mean of 0.24 eV (1.6%) and at most 1.0 eV, which passes the limit of 3% that was set beforehand. On 58 measured first bands of closed shells, many with heavy atoms, G₀W₀ is off by a mean of 0.15 eV (1.3%) and at most 0.5 eV, which passes the limit of 3% that was set beforehand. Radicals' aren't checked.", "On 16 measured polarisabilities (of hydrides, halides, three metallocenes and OsO4), ωB97M-V is off by a mean of 0.31 Å³ (3.6%), which passes the limit of 6% that was set beforehand, as do its trends. Its mean signed error is -2.2%, and its largest is 0.93 Å³. Its differences between related molecules are 11% off, and 23 of the 23 that are clearly not zero have the right sign."], "vertical_ionisation_energy_eV": {"ωB97M-V": 12.52, "PBE0-D3(BJ)": 12.23, "r²SCAN-D4": 12.02, "B2GP-PLYP-D3(BJ)": 12.49, "CCSD(T)": 12.68}, "Hartree–Fock_orbitals_[binding_eV,kinetic_eV,electrons]": [[13.3, 25.2, 2, "moved to the ionisation energy"], [13.6, 25.3, 2], [14.2, 24.5, 4], [15.5, 31.7, 2], [17.2, 36.3, 2], [18.5, 85.7, 2], [19.0, 82.2, 2], [19.8, 71.9, 4], [20.6, 78.7, 2], [22.3, 66.0, 2], [30.7, 15.0, 2], [31.4, 14.4, 2], [44.5, 102.2, 4], [716.5, 1013.4, 4]], "BEB_cross_section_Å²": {"15 eV": 0.407, "20 eV": 2.1, "30 eV": 5.24, "50 eV": 8.26, "70 eV": 9.19, "100 eV": 9.3, "200 eV": 7.78, "500 eV": 4.76, "1000 eV": 2.94}, "its_peak": {"eV": 87, "Å²": 9.35}, "BEB_rate_coefficient_for_Maxwellian_electrons_m³_per_s": {"kT = 2 eV": {"value": 6.1e-17, "with_the_methods'_highest_and_lowest_ionisation_energies": [5.8e-17, 7e-17]}, "kT = 3 eV": {"value": 7.9e-16, "with_the_methods'_highest_and_lowest_ionisation_energies": [7.7e-16, 8.6e-16]}, "kT = 5 eV": {"value": 7.4e-15, "with_the_methods'_highest_and_lowest_ionisation_energies": [7.3e-15, 7.8e-15]}, "kT = 10 eV": {"value": 5e-14, "with_the_methods'_highest_and_lowest_ionisation_energies": [5e-14, 5.1e-14]}}, "on_G₀W₀'s_levels": {"G₀W₀_levels_[binding_eV,kinetic_eV,electrons,make-up]": [[12.7, 26.3, 2, "97% Cl 3p"], [13.0, 27.5, 2, "95% Cl 3p"], [13.5, 29.6, 2, "86% Cl 3p"], [13.7, 24.2, 2, "93% Cl 3p"], [14.7, 40.7, 2, "70% Cl 3p, 23% F 2p"], [16.1, 53.8, 2, "49% F 2p, 43% Cl 3p"], [16.3, 84.6, 2, "94% F 2p"], [16.8, 81.2, 2, "95% F 2p"], [17.7, 61.1, 4, "68% F 2p"], [18.5, 79.0, 2, "89% F 2p"], [20.2, 60.1, 2, "62% F 2p"], [26.3, 15.1, 2, "84% Cl 3s"], [26.9, 14.8, 2, "78% Cl 3s"], [38.5, 102.3, 4, "86% F 2s"], [674.6, 1012.8, 4, "100% F 1s", "DFT's"]], "BEB_cross_section_Å²": {"15 eV": 0.542, "20 eV": 2.56, "30 eV": 6.05, "50 eV": 9.33, "70 eV": 10.3, "100 eV": 10.4, "200 eV": 8.61, "500 eV": 5.25, "1000 eV": 3.23}, "its_peak": {"eV": 86, "Å²": 10.4}, "BEB_rate_coefficient_for_Maxwellian_electrons_m³_per_s": {"kT = 2 eV": 7.5e-17, "kT = 3 eV": 9.6e-16, "kT = 5 eV": 8.8e-15, "kT = 10 eV": 5.8e-14}, "agreement": "Its first level, at 12.74 eV, is 2% above ωB97M-V's vertical ionisation energy without its spin–orbit shift. Its peak is 12% above that on Hartree–Fock's levels, and its rate at kT = 3 eV is 21% above theirs."}, "in_ωB97M-V": {"dipole_moment_D": 0.7, "mean_polarisability_Å³": 7.33}, "atoms_in_ωB97X-D3(BJ)_Å": "Si 0.000 0.000 0.000; F -0.783 -1.361 -0.130; F -1.047 1.172 -0.112; Cl 0.898 0.080 1.792; Cl 1.327 0.149 -1.497", "run_times": ["ωB97X-D3(BJ) relaxations of a neutral species, with its vibrations, and its single points in four functionals and with spin–orbit coupling, and its ions at that structure, its Hartree–Fock orbitals and its dipole in small fields, in PySCF (5 atoms): 191 s on 4 vCPUs (AMD EPYC).", "ωB97X-D3(BJ) single points of a neutral and its cation, with the neutral's Hartree–Fock orbitals and G0W0 levels, in PySCF (5 atoms): 29 s on 4 vCPUs (AMD EPYC)."]}